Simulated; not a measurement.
{"formula": "Cu5Sb2", "space_group": "Ibam", "property": "electric field gradients and quadrupole couplings", "method": {"name": "r²SCAN", "program": "dft", "known_error": "In our tests on 74 crystals, 83 quadrupole couplings of various elements lay typically 10% from the measured ones, and within 25% four times in five, though small ones can be far off."}, "notes": ["The gradients are for atoms at rest. Vzz is the tensor's principal value of largest size. A coupling is the size of eQVzz/h, for the isotope's tabulated quadrupole moment Q (Stone, IAEA, INDC(NDS)-0833, 2021). A site's number counts its element's sites in the structure's order.", "Spin–orbit coupling is left out, which can move the gradients at and beside Sb. In our tests it moved some heavy elements' by next to nothing, and Bi's in Bi₂Se₃ by over half."], "caution": "Some of these results are doubtful; see the notes after them.", "values": {"sites": {"Cu1": {"Vzz_1e21_V_per_m2": -1.36, "asymmetry": 0.16, "Vzz_axis": "along b (towards a neighbouring Cu)", "isotope": "63Cu", "quadrupole_coupling_size_MHz": 7.25, "highest_NQR_line_MHz": 3.64}, "Cu2": {"Vzz_1e21_V_per_m2": -0.72, "asymmetry": 0.83, "Vzz_axis": "along b (towards a neighbouring Cu)", "isotope": "63Cu", "quadrupole_coupling_size_MHz": 3.84, "highest_NQR_line_MHz": 2.13}, "Cu3": {"Vzz_1e21_V_per_m2": 0.51, "asymmetry": 0.03, "Vzz_axis": "at 34° to its shortest bond (to Cu)", "isotope": "63Cu", "quadrupole_coupling_size_MHz": 2.72, "highest_NQR_line_MHz": 1.36}, "Sb": {"Vzz_1e21_V_per_m2": -2.69, "asymmetry": 0.8, "isotope": "121Sb", "quadrupole_coupling_size_MHz": 35.3, "highest_NQR_line_MHz": 9.65}}}, "structure": {"cell": {"a": 6.376, "b": 11.618, "c": 5.766}, "sites": [["Cu", "4a", 0, 0, 0.25], ["Cu", "8g", 0, 0.227, 0.25], ["Cu", "8j", 0.2246, 0.3738, 0], ["Sb", "8j", 0.2071, 0.6116, 0]], "relaxed_in": "r²SCAN", "starting_structure": "a guess, made by putting other elements into another crystal's structure, and relaxing or resizing it with learned potentials"}, "ground_state": {"method": "r²SCAN", "program": "dft", "energy_above_hull_meV_per_atom": 94, "magnetic_order": "none"}, "notes_on_the_results": {"notes": ["At Cu3, a coarser mesh of k-points changes the gradient by 24%.", "By Löwdin's projections, Cu1's d orbitals hold 9.79 electrons, and dxy + dx²−y² − (dxz + dyz)/2 − dz² is 0.00, with z along the axis of Vzz; Cu2's d orbitals hold 9.78 electrons, and dxy + dx²−y² − (dxz + dyz)/2 − dz² is 0.00, with z along the axis of Vzz; Cu3's d orbitals hold 9.81 electrons, and dxy + dx²−y² − (dxz + dyz)/2 − dz² is 0.00, with z along the axis of Vzz. These counts move charge from anions to cations, so they compare only between sites with like neighbours, and to about 0.03 electron. A positive imbalance makes Vzz more positive, but uneven p orbitals, which aren't counted, often outweigh it.", "At Sb, a coarser mesh of k-points may change the gradient by up to a quarter, or by 0.04 × 10²¹ V/m² where it is small.", "Where the asymmetry is near 1, Vzz's sign and axis say little."]}, "run_times": {"this_property": ["r²SCAN single point with electric field gradients, 2 runs (14 atoms): 16 s (432 k-points) and 46 s (864 k-points) on 16 vCPUs (Intel Xeon).", "r²SCAN single point (14 atoms, 432 k-points): 26 s on 16 vCPUs (Intel Xeon).", "Together these used 23 vCPU-minutes."]}}